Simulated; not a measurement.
{"formula": "SrIn2As2", "space_group": "P2/m", "property": "orbital make-up of the electronic states", "method": {"name": "r²SCAN+rVV10, with Löwdin's projections of the states", "program": "our DFT code", "known_error": "In our tests on 61 crystals, our DFT code and VASP agreed within 0.05 eV on a centre and 1 point on a share nine times in ten, but another choice of orbitals often changes a share by 10 to 60% of itself, and typically moves a centre by 0.1 eV, or by 0.3 for an early metal's d and 0.7 for a metal's p."}, "notes": ["Our DFT code projects the states on free atoms' orbitals, made orthogonal by Löwdin's method, and our own script averages over energy, so counts and shares are approximate.", "A shell's centre is the mean energy of the middle 80% of its filled states, over all its element's atoms, and its marks are the means around their 10% and 90% points. Its count includes its share of the bonds, so a formally empty shell has one too.", "Energies are from the valence-band top, and states are counted down to −17 eV. A shell may have gaps between its marks, so its centre is a mean and needn't be a level. Weight in a distant band can pull a mark far out, and the centre too.", "The shares of the highest filled and the lowest empty state are means over any states that are degenerate with them. Those within 0.3 eV can differ, since a flatter band nearby can outweigh that state.", "The rest of the states lies in shells that aren't named, such as most elements' outer s, or in no orbital, as between the atoms. Most metals' empty p shells aren't projected on, so their neighbours' counts and shares take in part of that weight.", "The empty d shell of Sr is projected on for the shares, and not for the counts.", "The d shell of Sr is wide enough to take in part of the neighbours' states, so its weight in the filled states can be too high.", "These states are calculated without spin–orbit coupling, which would split In 5p."], "caution": "The crystal's structure or ground state is in some doubt; see the notes after the results.", "values": {"filled_shells": {"In 5s": {"electrons_per_atom": 1.1, "centre_eV": -5.72, "lower_mark_eV": -10.0, "upper_mark_eV": -2.4}, "In 5p": {"electrons_per_atom": 1.8, "centre_eV": null, "lower_mark_eV": null, "upper_mark_eV": -1.0}, "As 4s": {"electrons_per_atom": 1.6, "centre_eV": -10.66, "lower_mark_eV": -11.7, "upper_mark_eV": -7.1}, "As 4p": {"electrons_per_atom": 4.1, "centre_eV": -2.53, "lower_mark_eV": -5.4, "upper_mark_eV": -1.0}}, "shares_within_0.3_eV_of_the_valence_band_top_percent": {"As 4p": 63, "In 5p": 21, "In 5s": 7, "Sr 4d": 5, "As 4s": 1, "the rest": 3}, "shares_within_0.3_eV_of_the_conduction_band_bottom_percent": {"In 5s": 27, "As 4s": 22, "In 5p": 16, "As 4p": 15, "Sr 4d": 5, "the rest": 15}, "shares_of_the_highest_filled_state_percent": {"As 4p": 62, "In 5p": 25, "In 5s": 7, "As 4s": 1, "Sr 4d": 1, "the rest": 4}, "shares_of_the_lowest_empty_state_percent": {"In 5s": 29, "As 4s": 27, "In 5p": 14, "As 4p": 9, "Sr 4d": 3, "the rest": 18}}, "structure": {"cell": {"a": 10.087, "b": 4.235, "c": 13.097, "beta": 95.66}, "sites": [["Sr", "1a", 0, 0, 0], ["Sr", "1g", 0.5, 0, 0.5], ["Sr", "2n", 0.1917, 0.5, 0.2815], ["In", "2m", 0.1173, 0, 0.5669], ["In", "2m", 0.3911, 0, 0.0591], ["In", "2n", 0.1951, 0.5, 0.8311], ["In", "2n", 0.4115, 0.5, 0.7202], ["As", "2m", 0.0426, 0, 0.7618], ["As", "2m", 0.4226, 0, 0.2656], ["As", "2n", 0.224, 0.5, 0.0366], ["As", "2n", 0.2747, 0.5, 0.5293]], "relaxed_in": "r²SCAN+rVV10", "starting_structure": "a guess, made by putting other elements into another crystal's structure, and relaxing or resizing it with learned potentials"}, "ground_state": {"method": "r²SCAN+rVV10", "program": "our DFT code", "energy_above_hull_meV_per_atom": 13, "magnetic_order": "none"}, "notes_on_the_results": {"notes": ["Part of In 5p lies far down, among the s bands, which pull its lower mark down to −10.8 eV, and can pull its centre too, which comes out at −3.85 eV, so neither is given as a value.", "The remaining notes are on the crystal's structure and ground state.", "The crystal lies 13 meV per atom above another structure of this formula, one from the Materials Project in space group P6_3/mmc.", "At its size, the gap in r²SCAN+rVV10 is typically 20 to 40% too narrow, by our tests, and can be under half the real one."]}, "run_times": {"this_property": ["Our DFT code, r²SCAN+rVV10 single point with density of states, 2 runs (20 atoms, 54 k-points, 390-point k-mesh for the density of states): 78 to 86 s each on 16 vCPUs (AMD EPYC).", "Of these, the runs added for the analysis of the shells (methods run: r²SCAN+rVV10) used 21 vCPU-minutes.", "Of these, the runs added for the analysis of the band edges (methods run: r²SCAN+rVV10) used 23 vCPU-minutes.", "A calculation may also rest on runs that weren't added for it."]}}